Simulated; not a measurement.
{"fragment": "Ni(iPr-dad)2", "formula": "NiC16H32N4", "covered_by": "H*, 14 in the cell, or 8.5 a nm²", "abbreviations": {"iPr-dad": "1,4-diisopropyl-1,4-diazabutadiene, C8H16N2"}, "face": "NiAl(110)", "about": "Part of a network of reactions for the thermal atomic layer deposition of NiAl on itself. The slab was cut from the crystal at rev-vdW-DF2's lattice (a = 2.881 Å), and is 6.2 Å thick, with its lowest 50% of atoms held and Al and Ni outermost. In rev-vdW-DF2 it had the lowest surface energy of 8 endings of 5 low-index faces that aren't polar, each in its smallest cell, at chemical potentials midway between those of the film's equilibria with its two neighbouring solids. In rev-vdW-DF2's tests of this slab with Cl, CO and an adatom, a finer k-mesh than the energies' moved an energy of adsorption by up to 0.02 eV (1.2%), a wider cell (where the site was the same) by 0.01 eV (1.1%), and more held layers by 0.04 eV (2.9%), where the percentages are of those energies' mean size.", "method": "Plane-wave PAW DFT in our DFT code. rev-vdW-DF2 made the structures and vibrations, from starts that learned potentials proposed, and r²SCAN+rVV10, optB88-vdW and RPBE are single points on those structures. optB88-vdW is close kin to rev-vdW-DF2, so their agreement shows little. RPBE has no dispersion, so it binds large fragments too weakly, to the slab and to each other. A star marks what is adsorbed. Energies are electronic, with no zero-point energy unless they say so. PET-MAD ran with D3 dispersion. The slab is Al56Ni56, with its lowest 56 atoms held, in a cell of 1.64 nm² by 30 Å, with a dipole correction. Its k-mesh is 2×2 shifted for structures and 3×3 for energies, which are extrapolated from a Gaussian smearing of 0.2 eV. Each energy had a search for lower electronic states. rev-vdW-DF2's also tested for a magnet, and the other methods have spin only where it found one. In a bond or a structure the slab's atoms are marked (s) and the layer's (l), and z is from the slab's highest atom under the layer alone. Atoms count as bonded within 1.22 times the sum of their covalent radii plus 0.1 Å, and hollows of different stacking aren't told apart. Wavenumbers are with the slab held still, so by the reduced mass the stretch of a bond to one of its atoms is too low, by up to about half where that atom is much the lighter. The layer is held still too, so the stretch of a heavy atom's bond to one of its light atoms can be several times too low. The layer's copies are spectators, and whatever the equation names is added to them. Every structure has that same count, which stay whole on the slab but are arranged anew, and its energy is taken against the layer alone, as its own search arranged it, which needn't be the lowest way. What is added can squeeze the spectators into the rest of a small cell, which can cost more than on a wide face at this coverage. Only a metal atom that is added, bare or in a complex, may bond to spectators, and not if one of its ligands is their like. Any other bond to one counts as another species, and so as another step. Whether such a layer would form, or last at a process's temperature, isn't tested here.", "the_layer_alone_in_rev-vdW-DF2": {"copies_by_their_bonds": {"H to 1 Al and 2 Ni": 14}}, "known_errors": ["Against 9 binding energies of H, O and small molecules on Ru, Rh and Ir, derived from measurements, the mean absolute error was 0.33 eV (29% of the mean size) in rev-vdW-DF2, 0.49 (43%) in r²SCAN+rVV10, 0.33 (29%) in optB88-vdW and 0.29 (25%) in RPBE. In rev-vdW-DF2, all of them were too strong. RPBE's error is mostly that of NH₃ and two alkanes, which it binds too weakly or not at all. In rev-vdW-DF2, 7 differences between them of over 0.2 eV (0.61 on average) were 25% off, and 100% had the right sign. So rev-vdW-DF2 missed our pass mark (0.2 eV and 25%, with differences under 50% off and 85% right in sign). Trends between faces are barely tested. No measured case had a halogen, a precursor or a large ligand, or was on Mo or a compound.", "In all 26 whole reactions that were checked against tabulated enthalpies (of metal halides, carbonyls and RuO₄), all four methods put the way from the gaseous precursor to the film too far uphill, by a mean 1.6 to 1.9 eV a molecule (47% to 57% of the mean size). Their spread doesn't show this error, and how it's shared among the steps is unknown.", "That check is of clean faces. Among spectators only two values were checked, water's binding among O on Ru and CO's barrier to burning among O on Rh (with 0.44 of a layer, against the measured 0.5), and the mean absolute error was 0.18 eV (20% of the mean size) in rev-vdW-DF2, 0.33 (37%) in r²SCAN+rVV10, 0.18 (21%) in optB88-vdW and 0.27 (30%) in RPBE. These are too few for a pass.", "A lower arrangement may exist. A fragment that is no step's reactant has seldom had such a start.", "Of 161 random states and tops on covered faces, a search twice as long from another seed found one lower by over 0.1 eV for 29 (18%), by 1.12 eV at most, and only a higher one for 25. It found one for 1 of the 2 that had none.", "In 14 random cases with no spin in the narrower cells, VASP's r²SCAN+rVV10 gave the saddles' heights over their two ends within 0.008 eV of this program's on average (1.0% of their mean size), and 0.04 eV at worst."], "search": "The learned potential PET-MAD relaxed 56 starts, and then 32 changes to the lowest. The starts brought the free molecule down onto the layer or into a hole in it, or took its poses from the clean face, so a lower form may lie behind a barrier. Another learned potential relaxed the lowest again. DFT relaxed 4 of the proposed structures.", "reaction": "Ni(iPr-dad)2(g) → Ni(iPr-dad)2*", "its_energy_eV": {"covered": {"rev-vdW-DF2": -1.0, "r²SCAN+rVV10": -1.01, "optB88-vdW": -1.28, "RPBE": 0.45, "range": "1.73 eV, 185% of their mean size (0.28 eV without RPBE)", "signs": "differ, but only by RPBE's"}, "clean": {"rev-vdW-DF2": -1.76, "r²SCAN+rVV10": -2.03, "optB88-vdW": -1.95, "RPBE": 0.83}}, "rise_from_the_clean_face_eV": {"rev-vdW-DF2": 0.76, "r²SCAN+rVV10": 1.02, "optB88-vdW": 0.67, "RPBE": -0.37, "range": "1.39 eV, 197% of their mean size (0.35 eV without RPBE)", "signs": "differ, but only by RPBE's"}, "in_rev-vdW-DF2": {"bonded": "it lies clear of the slab", "bonded_on_the_clean_face": "Ni to 2 Al and 1 Ni; N to 1 Al (×2); C to 1 Ni", "bonds_to_the_slab_Å": "none, and the nearest contact is 2.76 Å", "own_bonds_Å": {"C2–C6": 1.53, "C6–C8": 1.52, "Ni1–N12": 1.9, "C6–N12": 1.47, "N12–C13": 1.33, "C13–C15": 1.41, "Ni1–N17": 1.9, "C15–N17": 1.33, "N17–C18": 1.47, "C18–C20": 1.53, "C18–C24": 1.53, "C28–C32": 1.53, "C32–C34": 1.53, "Ni1–N38": 1.9, "C32–N38": 1.48, "N38–C39": 1.33, "C39–C41": 1.41, "Ni1–N43": 1.9, "C41–N43": 1.33, "N43–C44": 1.47, "C44–C46": 1.53, "C44–C50": 1.53}, "bader_charge_e": 0.05, "bader_charges_e": {"Ni1": 0.86, "C2": 0.03, "C6": 0.34, "C8": 0.02, "N12": -1.06, "C13": 0.45, "C15": 0.48, "N17": -1.07, "C18": 0.35, "C20": 0.01, "C24": 0.02, "C28": 0.02, "C32": 0.34, "C34": 0.02, "N38": -1.05, "C39": 0.47, "C41": 0.48, "N43": -1.06, "C44": 0.36, "C46": 0.03, "C50": 0.03}, "work_function_eV": {"the_layer_alone": 4.46, "with_it": 3.76}, "wavenumbers_cm-1": "20 23 27 32 43 46 51 56 57 68 75 88 95 101 107 124 134 155 165 186 201 222 228 239 240 244 252 259 268 271 276 287 294 304 339 359 371 393 414 425 433 450 463 469 497 508 525 539 556 589 601 680 688 753 754 826 828 830 837 867 874 899 901 905 908 920 921 924 925 932 938 992 997 1064 1066 1097 1103 1104 1113 1116 1119 1131 1142 1147 1153 1160 1162 1221 1224 1271 1274 1296 1297 1300 1300 1327 1334 1337 1339 1341 1341 1353 1358 1360 1361 1363 1372 1420 1422 1424 1427 1428 1429 1431 1433 1440 1442 1443 1444 1446 1449 1453 1454 1462 1470 1483 1484 2855 2880 2912 2928 2933 2934 2934 2940 2941 2942 2945 2956 2995 2997 3003 3004 3004 3006 3009 3011 3011 3014 3015 3019 3019 3021 3023 3026 3029 3043 3076 3077", "to_the_nearest_spectators_Å": ["H7–H(l) 2.35", "H7–H(l) 2.40", "H23–H(l) 2.41"], "structure_Å": "Ni1 0.00 0.00 5.06; C2 -3.19 -2.13 4.75; H3 -4.26 -2.23 4.52; H4 -3.09 -1.77 5.78; H5 -2.73 -3.13 4.68; C6 -2.53 -1.16 3.77; H7 -2.72 -1.53 2.74; C8 -3.13 0.23 3.88; H9 -2.95 0.65 4.88; H10 -4.21 0.20 3.70; H11 -2.68 0.91 3.14; N12 -1.07 -1.12 3.96; C13 -0.37 -2.07 3.34; H14 -0.85 -2.85 2.74; C15 1.03 -2.02 3.55; H16 1.71 -2.74 3.10; N17 1.43 -1.04 4.34; C18 2.85 -0.80 4.62; H19 2.92 -0.60 5.70; C20 3.77 -1.98 4.29; H21 3.43 -2.91 4.78; H22 4.79 -1.76 4.65; H23 3.84 -2.16 3.21; C24 3.30 0.47 3.89; H25 4.35 0.70 4.12; H26 3.20 0.34 2.80; H27 2.67 1.32 4.19; C28 0.67 3.67 3.79; H29 0.88 4.28 4.68; H30 1.56 3.06 3.57; H31 0.51 4.35 2.94; C32 -0.56 2.79 4.01; H33 -0.69 2.15 3.12; C34 -1.82 3.65 4.17; H35 -2.70 3.04 4.41; H36 -1.69 4.41 4.97; H37 -2.02 4.19 3.23; N38 -0.35 1.86 5.14; C39 -0.36 2.36 6.37; H40 -0.54 3.42 6.59; C41 -0.13 1.41 7.38; H42 -0.13 1.65 8.45; N43 0.06 0.17 6.95; C44 0.21 -0.90 7.94; H45 0.16 -0.43 8.95; C46 1.56 -1.61 7.81; H47 1.66 -2.37 8.60; H48 2.39 -0.90 7.90; H49 1.63 -2.11 6.84; C50 -0.94 -1.90 7.81; H51 -0.91 -2.38 6.82; H52 -0.86 -2.68 8.58; H53 -1.91 -1.39 7.93; H(l) -3.79 -2.54 0.90; H(l) -1.76 -0.37 0.87; H(l) 3.28 -2.53 0.90"}, "notes": ["Ni(iPr-dad)2* is bound differently on the clean face (Ni to 2 Al and 1 Ni; N to 1 Al (×2); C to 1 Ni), so the two faces' values are of unlike states."], "run_times": ["a search for a fragment's layers with the learned potential PET-MAD (151 atoms): 2,914 s on 16 vCPUs (AMD EPYC).", "anneals by molecular dynamics, and relaxations with a learned potential, and not DFT (126 atoms): 68 s on one shared H100.", "relaxations with a learned potential, and not DFT, 2 runs (126 to 179 atoms): 1 to 2 s each on one shared H100.", "rev-vdW-DF2 relaxation of a slab in our DFT code, 8 runs (126 to 179 atoms): 67 to 1,571 s each on 16 vCPUs (AMD EPYC, Intel Xeon).", "rev-vdW-DF2 single point on a slab in our DFT code, with a search for lower electronic states, 4 runs (126 to 179 atoms): 47 to 2,076 s each on 16 vCPUs (AMD EPYC, Intel Xeon).", "a search for a fragment's poses with the learned potential PET-MAD (165 atoms): 1,870 s on 16 vCPUs (AMD EPYC).", "a search for a fragment's poses among spectators with the learned potential PET-MAD (179 atoms): 1,052 s on 16 vCPUs (Intel Xeon).", "r²SCAN+rVV10 single point on a slab in our DFT code, with a search for lower electronic states, 2 runs (126 to 179 atoms): 255 to 838 s each on 16 vCPUs (AMD EPYC, Intel Xeon).", "optB88-vdW single point on a slab in our DFT code, with a search for lower electronic states, 2 runs (126 to 179 atoms): 102 to 237 s each on 16 vCPUs (AMD EPYC, Intel Xeon).", "RPBE single point on a slab in our DFT code, with a search for lower electronic states, 2 runs (126 to 179 atoms): 66 to 268 s each on 16 vCPUs (AMD EPYC, Intel Xeon).", "rev-vdW-DF2 force constants of an adsorbate by finite differences in our DFT code, 9 runs (179 atoms): 894 to 4,084 s each on 16 vCPUs (AMD EPYC, Intel Xeon)."]}